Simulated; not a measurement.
{"formula": "CuVO3", "space_group": "R-3", "property": "surface energy and band edges", "of": {"face": "(2 0 -2 5)", "termination": "2 O, with Cu at 0.60 Å beneath it as cut"}, "method": {"name": "r²SCAN on a slab", "program": "dft", "known_error": "In our r²SCAN tests on ten faces, ionisation energies were 0.8 eV too low on average and up to 1.7 (MgO and ZnO), and seven faces' affinities 0.4 eV off on average and up to 1.2; the surface energy is untested."}, "notes": ["The cut isn't flat, but goes round some atoms.", "The cut breaks 17.2 Cu–O (2.02 to 2.24 Å) and 6.9 V–O (2.07 Å) bonds per nm², for the two new faces together.", "The slab is bare and stoichiometric. A learned potential (PET-OMat) chose its cut and starting positions, from which r²SCAN relaxed it, with its middle held. A reconstruction may have been missed.", "The remaining notes are on the crystal's structure and ground state.", "r²SCAN puts Cu's and Ag's filled d levels too high, so such a compound's gap is typically 0.8 to 1.5 eV too narrow, and can close."], "values": {"surface_energy_J_per_m2": 0.63, "ionisation_energy_eV": 5.73, "electron_affinity_eV": 5.01, "gap_at_face_eV": 0.71, "tensile_surface_stress_averaged_over_directions_N_per_m": 0.5, "outer_atoms_move_out_from_slab_middle_A": {"O": -0.05}}, "structure": {"cell": {"a": 4.929, "c": 14.057}, "sites": [["Cu", "6c", 0, 0, 0.1415], ["V", "6c", 0, 0, 0.3552], ["O", "18f", 0.0078, 0.37, 0.9237]], "relaxed_in": "r²SCAN", "starting_structure": "a calculated one from the Materials Project", "slab": {"atoms": 100, "thickness_A": 17.0, "surface_cell": {"a": 4.93, "b": 12.02, "gamma": 101.8}}}, "ground_state": {"method": "r²SCAN", "program": "dft", "energy_above_hull_meV_per_atom": 0, "magnetic_order": "none"}, "notes_on_the_results": {"notes": ["A calculation of the band edges in HSE06 failed."]}, "run_times": {"this_property": ["The learned potential PET-OMat, first guess at the structure, which DFT may not use (10 atoms): 10 s on 4 vCPUs (AMD EPYC).", "The learned potential PET-OMat, screening and relaxations of candidate slabs, 3 runs (at most 128 atoms): from 43 s (1 face) to 6.8 min (14 faces) on 16 vCPUs, summing to 8.7 min.", "r²SCAN relaxation in a fixed cell, 6 runs (cell with vacuum): from 21 s (50 atoms, 25 k-points, 2 steps) to 13 min (100 atoms, 10 k-points, 11 steps) on 16 vCPUs (AMD EPYC), summing to 28 min.", "r²SCAN single point, 6 runs: from 15 s (30 atoms, 16 k-points, cell with vacuum) to 26 s (10 atoms, 360 k-points) on 4 vCPUs (AMD EPYC), summing to 2.2 min.", "r²SCAN single point, 6 runs (cell with vacuum): from 19 s (30 atoms, 36 k-points) to 2.9 min (100 atoms, 18 k-points) on 16 vCPUs, summing to 8.4 min.", "r²SCAN single point with band energies, 3 runs (cell with vacuum): from 66 s (50 atoms, 36 k-points, bands at 14 k-points) to 4.1 min (100 atoms, 18 k-points, bands at 22 k-points) on 16 vCPUs, summing to 7.5 min.", "r²SCAN single point with band energies, 2 runs (10 atoms, bands at 1 k-point): 7 s (196 k-points) and 7 s (200 k-points) on 4 vCPUs (AMD EPYC).", "HSE06 single point with band energies (10 atoms, 196 k-points, bands at 6 k-points): 57 s on 16 vCPUs (AMD EPYC).", "HSE06 single point, 2 runs (30 atoms, cell with vacuum): 80 s (16 k-points) and 11 min (12 k-points) on 16 vCPUs.", "HSE06 single point, unfinished (70 atoms, 8 k-points, cell with vacuum): 6.3 h on 16 vCPUs (AMD EPYC).", "Together these used 118 vCPU-hours.", "These runs were for 3 cuts of its faces together."]}}